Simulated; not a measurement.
{"title": "A matched pair for the selective deposition of HfO₂: Hf(OiPr)₄, with no inhibitor, on Mo(110) and on SiO₂", "precursor": "Hf(OiPr)₄ [tetraisopropoxohafnium]", "series": ["Selective deposition: Hf(OiPr)₄ [tetraisopropoxohafnium], with no inhibitor, on two surfaces. The first is each member in turn, and the second is amorphous SiO₂ with 4.1 OH per nm²", "Selective deposition: each precursor, with no inhibitor, on two surfaces. The first is bare Mo(110), and the second is amorphous SiO₂ with 4.1 OH per nm²"], "method": "Plane-wave PAW DFT, on periodic slabs. Learned potentials quenched any glass and proposed the poses and paths, and r²SCAN+rVV10 refined the lowest, so it gives the structures, bond lengths and charges. The other functionals' energies are single points on those structures, with hybrids only where the slab has a gap. A lower pose or path may exist, and only a few sorts of first reaction were searched.", "known_errors": "Such calculations failed our test of whether they predict a measured selectivity. A kinetic rule, which we fixed beforehand, turned their energies into a call of growth on one surface, on the other, or with no selectivity. It was right for 22 of 50 published cases (44%), where always saying “no selectivity” is right for 25. Of the 25 selective cases it got 6 and had 3 backwards, and it called 9 of the other 25 selective. Where all the functionals agreed it was right for 19 of 38. On 24 further cases it got 11, as does that same guess. This tests the slabs, the energies and that rule together, and says nothing of any one energy's accuracy. The simpler comparisons of rates that are given here weren't tested themselves, and neither they nor the methods' agreement should be read as a forecast of whether or where a film grows. Each surface is one small, ideal patch, which is taken to stay as it is. A rate is that of the most reactive site that was found, however scarce, so a face with few such sites can seem as reactive as one with many. Steps, grain boundaries, dirt, later reactions, the precursor's decomposition in the gas and the growth of nuclei are left out, so a ratio of first steps' rates isn't a film's selectivity. This method's transition states missed our check against measurements: r²SCAN+rVV10 put 18 of 19, mostly of small molecules on silicon and metals, lower against the gas than experiments do, and was off by 0.38 eV on average (76% of their mean size, or 3.7 decades in a rate at 250 °C), and rev-vdW-DF2 by 0.30 eV (59%). A second check judged r²SCAN+rVV10's mean errors by pass marks that we fixed beforehand. Its measurements are mostly of small molecules, and its desorptions mostly of weakly bound ones, near 200 K. The 55 free-energy barriers to desorption from metals were 22% off, mostly too high, which passes, but is no better than guessing one value for all (rev-vdW-DF2 was 30% off, mostly too low, and misses). Without Au and Ag r²SCAN+rVV10's error is 32%, which would miss. The 31 on bare oxides and graphite were 18% off, which passes (rev-vdW-DF2 was 29% off, and misses). The 20 prefactors of desorption were 1.5 decades off, mostly too high, which only just passes, but is no better than guessing one value for all. The 16 free-energy barriers to a first reaction on metals were 26% off, mostly too low, which misses (rev-vdW-DF2 was 26% off, mostly too low, and misses). The 14 free-energy barriers to a layer's decomposition on metals were 51% off, mostly too high, which misses, and is no better than guessing one value for all (rev-vdW-DF2 was 50% off, and misses). The worst was four times too high, in a perfect layer that left its fragments no free site, and 3 more layers gave no value. The 10 chances that a precursor reacts at a collision were 4.2 decades off, too high in 8, which misses, and is no better than guessing one value for all (rev-vdW-DF2 was 4.0 decades off, too high in 8, and misses). About half of those references are our estimates from the dose that saturates a face, whereas the calculation is for its best site. The 12 chances that H₂ or CH₄ reacts at a collision with a metal were 1.6 decades off, too high in 12, which passes (rev-vdW-DF2 was 1.0 decades off, too high in 10, and passes). The 43 full layers' densities were 27% off, which misses. On metals the outcome was right for 42 of 43 molecules that react on heating, and 18 of 27 that leave whole, which misses. Another 5 of its slowest cases hadn't ended. No rate was checked for a precursor of Mo, Ru or Hf, on a native oxide, or for any precursor on a layer. The SiO₂ slab isn't in its lowest form. The values here count from the slab as it was prepared, unless they say otherwise.", "definitions": "Energies are electronic ones, in eV, with no zero-point term. A binding energy, a top and a reaction energy count from the surface and the molecule apart, and are negative where they lie lower. A reaction's top is its highest saddle, or what stands in for one, and its products may lie higher still. Its barrier is that top above the whole molecule's bound state, as it's given. No barrier was searched between that state and the gas or a path's start, so the desorption barrier is taken as the binding's size. A reaction's values are those of the site where its path was followed, and its product may lie lower at another. A table of the fastest reaction's rates takes each method's own fastest at each temperature. A star marks what is bound to the surface, and ·H a molecule or ligand that has taken up a hydrogen.", "rates": {"about": "Rates are by transition-state theory, from each named method's energies on r²SCAN+rVV10's structures, with a value for each temperature. The spread is the range of the methods' logarithms. rev-vdW-DF2 and optB88-vdW are close kin, so their agreement shows little. Gases are ideal, with their translation, rigid rotation, symmetry number and spin. Calculated vibrations are r²SCAN+rVV10's harmonic ones, of the whole molecule and of the surface's light atoms that it engages. A small imaginary one counts as real, and any under 50 cm⁻¹ is raised to that. Estimated vibrations come from a rule of ours, which turns a gas's rigid motions into soft vibrations and is fitted to calculated ones, so their prefactors are only typical ones. On 919 calculated states, most of them outside that fit, it misses the free energy's thermal part by 12% on average (about 13-fold in a rate at 280 °C), and by far more with bulky ligands, so it's shifted to match a like calculated state where there is one. Every site is taken to cover 0.2 nm², to match the calculated one, to ignore its neighbours and to trap each molecule that strikes it while it's empty. Desorption follows from that by detailed balance. “At once” marks a constant over kT/h, about 10¹³ s⁻¹, where this theory fails and no spread is given. A reaction's rate is how fast an unreacted site is converted for good, if that were its only reaction. A product can fall back until its by-product leaves, or until a further step uses it up, which is assumed to take a second. Only the time that a site spends unreacted is counted, so a rate can exceed that step's. An H atom that splits off an arriving molecule on a metal is assumed not to return. The rate includes the wait for a molecule, so it can't exceed the collisions, and methods that all reach that limit may still differ on the barrier. Tunnelling, other conformers and a weakly bound molecule's free gliding are left out, so the spread isn't the whole error. These are single steps on an ideal face, and not rates of growth.", "celsius": [150, 250, 350], "pressures_Pa": {"precursor": 10}}, "surfaces": {"Mo(110)": {"is": "bare Mo(110)", "work_function_eV": {"r²SCAN+rVV10": 4.75}}, "SiO₂": {"is": "amorphous SiO₂ with 4.1 OH per nm²", "note": "This is one patch of 1.5 nm² of one glass, whose sites differ from each other and from other patches'. It has strained small rings, and hollows about 5 Å deep.", "slab's_band_edges_from_the_vacuum_eV": {"r²SCAN+rVV10": {"highest_filled": -8.15, "lowest_empty": -1.93}, "HSE06-D3(BJ)": {"highest_filled": -9.09, "lowest_empty": -1.75}}}}, "precursor_on_the_clean_surfaces": {"Mo(110)": {"cell": "1.54 nm², 88 atoms before the gas, 3×3 k-points and 540 eV", "whole_molecule": {"held_by": "4 bonds between its Hf and the face's Mo and 3 bonds between its O and the face's Mo", "shortest_distances_Å": {"its Hf to the face's Mo": 2.82, "its O to the face's Mo": 2.11}, "its_most_stretched_bond": "Hf–O, by 11%", "bader_charge_of_the_bound_molecule_e": -0.57, "binding_energy_eV": {"r²SCAN+rVV10": -3.72, "rev-vdW-DF2": -3.17, "optB88-vdW": -3.37, "spread": "0.55 eV (15%)"}, "vibrations": "calculated", "desorption": {"log10_prefactor_per_second_at_250_C": 22.6, "log10_rate_constant_per_second": {"r²SCAN+rVV10": [-21.9, -13.4, -7.6], "rev-vdW-DF2": [-15.3, -8.0, -3.1], "optB88-vdW": [-17.7, -10.0, -4.8], "spread": [6.6, 5.4, 4.5]}}}, "fastest_reaction_by_r²SCAN+rVV10_at_250_C": {"equation": "Hf(OiPr)₄ → C₁₂H₂₇HfO₄* + H*, by C–H scission", "sort": "scission of one of its C–H bonds", "lengths_at_its_top_Å": {"C–H, parting": 1.52}, "bader_charge_of_the_gas's_atoms_at_its_end_e": -1.49, "reaction_energy_eV": {"r²SCAN+rVV10": -4.39, "rev-vdW-DF2": -3.76, "optB88-vdW": -3.87, "spread": "0.63 eV (14%)"}, "vibrations": "calculated and estimated", "log10_prefactor_per_second_at_250_C": 12.6}, "other_reactions": [{"equation": "Hf(OiPr)₄ → Hf(OiPr)₃* + OiPr*", "doubts": ["Some of these results are doubtful; see the notes after them."], "r²SCAN+rVV10": {"reaction_energy_eV": -3.97}, "notes_on_the_results": {"doubts": ["At 250 °C its product mostly falls back.", "Its reaction energy is that of a lower form of the product, to which no way was calculated."]}}]}, "SiO₂": {"cell": "1.45 nm², 101 atoms before the gas, 1×1 k-points and 540 eV", "whole_molecule": {"held_by": "1 bond between its Hf and the face's O and 2 hydrogen bonds between its O and the face's H", "shortest_distances_Å": {"its Hf to the face's O": 2.4, "its O to the face's H": 1.46}, "its_most_stretched_bond": "Hf–O, by 5%", "bader_charge_of_the_bound_molecule_e": 0.12, "binding_energy_eV": {"r²SCAN+rVV10": -1.68, "rev-vdW-DF2": -1.48, "optB88-vdW": -1.9, "HSE06-D3(BJ)": -1.7, "ωB97M-V": -1.64, "spread": "0.42 eV (25%)"}, "vibrations": "calculated", "desorption": {"log10_prefactor_per_second_at_250_C": 21.3, "log10_rate_constant_per_second": {"r²SCAN+rVV10": [1.7, 5.5, 8.0], "rev-vdW-DF2": [4.1, 7.4, 9.6], "optB88-vdW": [-0.9, 3.3, 6.2], "HSE06-D3(BJ)": [1.5, 5.3, 7.8], "ωB97M-V": [2.2, 5.8, 8.3], "spread": [5.0, 4.1, 3.4]}}}, "fastest_reaction_by_r²SCAN+rVV10_at_250_C": {"equation": "O–H* + Hf(OiPr)₄ → O–Hf(OiPr)₃* + iPrOH", "doubts": ["Some of these results are doubtful; see the notes after them."], "sort": "exchange of its OiPr with the face's O–H", "lengths_at_its_top_Å": {"O–H, parting": 1.12, "H–O, forming": 1.31, "Hf–O, forming": 2.34}, "reaction_energy_with_the_by_product_in_the_gas_eV": {"r²SCAN+rVV10": -1.2, "rev-vdW-DF2": -1.12, "optB88-vdW": -1.41, "HSE06-D3(BJ)": -1.34, "ωB97M-V": -1.22, "spread": "0.29 eV (24%)"}, "desorption_barrier_of_the_by_product_eV": {"r²SCAN+rVV10": 0.94, "rev-vdW-DF2": 0.81, "optB88-vdW": 1.0, "HSE06-D3(BJ)": 0.83, "ωB97M-V": 0.94, "spread": "0.19 eV (20%)"}, "vibrations": "calculated", "log10_prefactor_per_second_at_250_C": 12.2, "notes_on_the_results": {"doubts": ["Another proposed path, which might be lower, came to nothing in DFT."]}}}}, "comparison": {"about": "These are calculated steps on ideal slabs, and no forecast of whether or where a film grows, even where the methods agree. A rule that we built on such steps called 22 of 50 published cases of selective deposition rightly (44%), where always saying “no selectivity” gets 25. What follows comes from the same states as the rates above. The precursor's uptake is how often an empty site gains it for at least a second. Where the bound molecule stays that long, every collision is assumed to count, less any that a calculated saddle before that state turns back. Otherwise it's the collisions times the chance of its likeliest reaction that leaves its central atom there. It has a range where a product can fall back or carry that atom off, or where the whole molecule, if it ignored its neighbours, would fill most sites but leaves within a second, as the further step that uses that state up takes a second or no time. Where r²SCAN+rVV10 has a by-product leave within that second, its calculated exit is the further step, and gives no range.", "log10_of_the_precursor's_uptake_on_Mo(110)_over_that_on_SiO₂": {"r²SCAN+rVV10": [0.0, 0.0, 0.0], "rev-vdW-DF2": [0.0, 0.0, 0.2], "optB88-vdW": [0.0, 0.0, 0.0], "spread": [0.0, 0.0, 0.2]}, "at_250_C": "By r²SCAN+rVV10, on Mo(110) the precursor binds by 3.7 eV and stays, and is assumed to be taken up at every collision, which is an upper limit, as any barrier on its way in is left out. On SiO₂ the precursor is taken up by reacting (O–H* + Hf(OiPr)₄ → O–Hf(OiPr)₃* + iPrOH), at about 10^4 s⁻¹. Its calculated uptake is within tenfold on the two by all 3 methods. It's over 1 s⁻¹ on both by all 3 methods."}, "run_times": {"about": "Measured hours of all the calculations that this pair draws on, most of which other records share. A card is a GPU.", "programs": ["dft", "dft", "PET-MAD-S 1.6.0", "simple-dftd3 1.7"], "r²SCAN+rVV10": {"core_hours": 1762.18}, "rev-vdW-DF2": {"core_hours": 46.02}, "optB88-vdW": {"core_hours": 84.0}, "HSE06-D3(BJ)": {"core_hours": 0.1, "card_hours": 0.03}, "ωB97M-V": {"core_hours": 0.24, "card_hours": 0.08}, "searches, and other runs": {"core_hours": 151.59, "card_hours": 0.05}}}